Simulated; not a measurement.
{"formula": "Mg14GaSi", "space_group": "Amm2", "property": "relaxed structure and formation energy", "method": {"name": "r²SCAN", "program": "dft", "known_error": "On alloys and other crystals with few anions or none in our tests, it missed measured formation enthalpies by 0.05 eV per atom and volumes by 1.5% on average. Its competing phases and elements may have used any of our builds. Put on one zero, their energies agreed within 0.13 meV per atom in nine of ten, but about one magnetic run in fifty ended in another state."}, "notes": ["A learned potential took the relaxation's first steps, and DFT finished it. No distortion of lower symmetry was looked for, except any that an order of spins or orbitals brings, so the crystal may be unstable against one.", "The hull is built from a list of measured and predicted phases of these elements, in the same method. Most of those were relaxed by a learned potential and then loosely by DFT, which in a few left the potential's cell as it was.", "The states at the Fermi level are averaged over about 0.1 eV.", "A label such as Mg1 counts that element's sites, in the structure's order.", "The formation energy is relative to hcp Mg, α-Ga and diamond Si.", "The relaxed crystal is itself among the listed phases, one from the Materials Project."], "values": {"formation_energy_eV_per_atom": 0.021, "energy_above_hull_meV_per_atom": 90, "cohesive_energy_eV_per_atom": 1.95, "band_gap_eV": 0.0, "states_at_fermi_level_per_eV_per_atom": 0.37, "unenhanced_sommerfeld_coefficient_mJ_per_K2_per_mol_of_atoms": 0.86, "density_g_per_cm3": 2.13, "volume_Å3_per_atom": 21.35, "magnetic_order": "none", "dimensions_of_bonding": 3, "is_polar": true, "nearest_neighbours_Å": {"Mg–Ga": 2.95, "Mg–Si": 2.95, "Mg–Mg": 3.03}, "neighbours": {"Mg1, Mg2 and Mg5": "12 Mg at 3.08 to 3.24 Å [anticuboctahedron]", "Mg3": "11 Mg at 3.06 to 3.17 Å and 1 Ga at 3.07 Å [anticuboctahedron]", "Mg4": "1 Si at 3.03 Å and 11 Mg at 3.04 to 3.17 Å", "Mg6": "2 Si at 2.99 and 3.26 Å, 2 Ga at 3.02 and 3.22 Å and 8 Mg at 3.03 to 3.18 Å", "Mg7": "1 Ga at 2.95 Å, 1 Si at 2.95 Å and 10 Mg at 3.03 to 3.24 Å [anticuboctahedron]", "Ga": "10 Mg at 2.95 to 3.22 Å and 2 Si at 3.17 Å [anticuboctahedron]", "Si": "10 Mg at 2.95 to 3.26 Å and 2 Ga at 3.17 Å [anticuboctahedron]"}, "lowest_mixture_of_other_formulas": [{"formula": "Mg", "share_of_atoms": 0.594}, {"formula": "Mg5Ga2", "space_group": "Ibam", "share_of_atoms": 0.219, "formation_energy_eV_per_atom": -0.142, "structure_is_from": "the Materials Project"}, {"formula": "Mg2Si", "space_group": "Fm-3m", "share_of_atoms": 0.188, "formation_energy_eV_per_atom": -0.204, "structure_is_from": "the Materials Project"}], "energy_above_that_mixture_meV_per_atom": 90}, "structure": {"cell": {"a": 10.016, "b": 6.345, "c": 10.749}, "sites": [["Mg", "2a", 0, 0, 0], ["Mg", "2a", 0, 0, 0.4996], ["Mg", "4c", 0.2507, 0, 0.6701], ["Mg", "4c", 0.2531, 0, 0.1697], ["Mg", "4d", 0, 0.2492, 0.2534], ["Mg", "4e", 0.5, 0.2494, 0.7426], ["Mg", "8f", 0.2674, 0.2485, 0.9234], ["Ga", "2b", 0.5, 0, 0.5036], ["Si", "2b", 0.5, 0, 0.0074]], "relaxed_in": "r²SCAN", "before_relaxation": {"source": "a calculated one from the Alexandria database", "space_group": "Amm2", "cell": {"a": 10.019, "b": 6.381, "c": 10.851}, "sites": [["Mg", "2a", 0, 0, 0], ["Mg", "2a", 0, 0, 0.4995], ["Mg", "4c", 0.2515, 0, 0.6681], ["Mg", "4c", 0.2552, 0, 0.1677], ["Mg", "4d", 0, 0.2494, 0.2527], ["Mg", "4e", 0.5, 0.249, 0.7427], ["Mg", "8f", 0.2669, 0.2479, 0.9215], ["Ga", "2b", 0.5, 0, 0.5023], ["Si", "2b", 0.5, 0, 0.0057]]}}, "notes_on_the_results": {"notes": ["Another structure of this formula, one from the Materials Project in space group P-6m2, lies 7 meV per atom below the crystal. That structure has a formation energy of 0.014 eV per atom and 21.2 Å³ per atom, and is listed with 16 atoms in its primitive cell. On its own mesh of k-points, that structure's gap is zero in r²SCAN.", "No moments survive from a start with parallel spins."]}, "run_times": {"relaxation_and_ground_state": ["The learned potential PET-MAD, first guess at the structure, which DFT may not use (16 atoms): 13 s on 4 vCPUs (AMD EPYC).", "r²SCAN single point, 2 runs (16 atoms): 26 s (108 k-points, light settings) and 42 s (32 k-points, spin-polarised) on 4 vCPUs (Intel Xeon).", "r²SCAN single point, 2 runs (16 atoms): 10 s (108 k-points, spin-polarised, light settings) and 13 s (640 k-points) on 16 vCPUs (AMD EPYC).", "r²SCAN relaxation, 2 runs (16 atoms, 4 steps): 11 s (120 k-points) and 26 s (640 k-points) on 16 vCPUs (AMD EPYC).", "r²SCAN single point with band energies (16 atoms, 144 k-points, bands at 133 k-points): 15 s on 16 vCPUs (AMD EPYC).", "Together these used 25 vCPU-minutes."]}}